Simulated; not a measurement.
{"formula": "Ta2WRh9", "space_group": "P4/mmm", "property": "optical response and colour of a metal", "method": {"name": "r²SCAN", "program": "dft", "known_error": "In our tests on 21 metals, its reflectance near 633 nm missed the measured one by 4 percentage points in the median, but by 19 to 28 in copper, TiN and AuAl₂, and in an earlier test by 38 in VN."}, "notes": ["The spectrum is that of independent particles, without local fields or spin–orbit coupling. The free electrons' damping isn't calculated, but taken as 0.1 eV. The transitions between bands are smeared by 0.1 eV, and their lifetimes, which would smooth peaks and dips, are left out.", "A reflectance is a flat surface's at normal incidence, and the colour is that of its mirror reflection in daylight. They and ε are means over polarisations. The film is free-standing and has that mean ε, and the sunlight is AM1.5G. The sphere is far smaller than the wavelength, and a value for a range is a mean over photon energy.", "The lowest plasmon is taken as the first energy at which ε₁ rises through zero with an ε₂ under 2, or under 5 if that zero is sharp. The strongest peak of energy loss can lie far higher. Over 8 eV ε₁ often grazes zero, so the plasmon can be many eV wide, and another zero could have counted. Its energy hasn't been tested against measurement."], "structure": {"cell": {"a": 3.853, "c": 11.568}, "sites": [["Ta", "2g", 0, 0, 0.3345], ["W", "1a", 0, 0, 0], ["Rh", "1c", 0.5, 0.5, 0], ["Rh", "2e", 0, 0.5, 0.5], ["Rh", "2h", 0.5, 0.5, 0.3316], ["Rh", "4i", 0, 0.5, 0.1625]], "relaxed_in": "r²SCAN", "starting_structure": "a calculated one from the Alexandria database"}, "values": {"unscreened_plasma_energy_of_free_electrons_eV": 5.23, "least_unscreened_plasma_energy_over_polarisations_eV": 4.98, "polarisation_of_plasmon_and_onset": "none, as they are those of the mean ε", "lowest_plasmon_eV": 10.01, "interband_onset_eV": null, "reflectance_percent": {"450 nm": 65, "550 nm": 64, "633 nm": 63, "650 nm": 63}, "permittivity_at_633_nm": {"ε1": 13, "ε2": 44}, "interband_ε2": {"0.5 eV": 17, "0.75 eV": 25, "1 eV": 46, "1.25 eV": 37, "1.5 eV": 38, "2 eV": 44, "3 eV": 37, "5 eV": 10}, "colour_CIELAB": {"L*": 84, "a*": 0, "b*": -1, "C*": 1}, "sunlight_absorbed_by_an_opaque_piece_percent": 37, "daylight_through_a_10_nm_film_percent": 8, "width_of_hyperbolic_range_eV": 0.0, "absorption_of_a_small_sphere_in_water_um2_per_um3": {"400 to 700 nm": 6.2, "700 to 1350 nm": 2.8}, "mean_interband_ε2_from_800_to_2500_nm": 34}, "ground_state": {"method": "r²SCAN", "program": "dft", "energy_above_hull_meV_per_atom": 7, "magnetic_order": "none"}, "notes_on_the_results": {"notes": ["The free electrons' plasma energy is 5.23 eV (5.3 across c and 5.0 along c). The mean ε₁ first rises through zero at 0.68 eV, but with an ε₂ of 26 that is too damped to count as a plasmon. The lowest zero that is sharp, or has little loss, is the plasmon at 10.01 eV.", "Up to 8 eV, the mean ε₂ of the transitions between bands has local peaks of 46 at 1.0 eV and 44 at 2.0 eV. It is already over 1 at 0.3 eV, the lowest energy that is looked at, so no onset is given. A clear window, in which it stays under 1 just above the plasmon, is looked for only where the plasmon lies under 5 eV.", "The absorption of a small sphere of it in water has no strong, clear peak between 0.5 and 5 eV, but rises to 36 μm² per μm³ by 5 eV. The sphere's plasmon needs ε₁ near −3.5 and a small ε₂.", "From 2.63 eV to 2.77 eV, ε₁ is negative for one polarisation and positive for another. But to count as hyperbolic it has to be larger in size than ε₂ in both, and no such range is 0.05 eV wide. Within that stretch it comes nearest at 2.67 eV, where ε is 1.5 + 38i across c and −2.1 + 44i along c."]}, "run_times": {"this_property": ["r²SCAN single point with independent-particle optics (12 atoms, 384 k-points, 192-point k-mesh for the optics, 212 bands, k·p interpolation between the k-points): 2.6 min on 4 vCPUs (AMD EPYC)."]}}